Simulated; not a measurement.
{"material": "amorphous SiO₂/largely crystalline HfO₂ with an oxide layer of 75% Dy and 25% Ta", "family": "dipole layers between amorphous silica and largely crystalline hafnia", "design": {"dopant": "Dy", "codopant": "Ta", "share": 25}, "added_cations_1e14_per_cm2": {"Dy": 5.44, "Ta": 1.81}, "method": "Learned potentials made this structure. NEP89 quenched the two films, and PET-MAD relaxed them, and then, with every mass set to 25 u, melted the middle of the stack at 5000 K, held it at 3200 K for 4.5 ps, cooled it to 1400 K in 9 ps and then to 100 K, and relaxed it. r²SCAN in our DFT code at 500 eV (PAW, Γ point, dipole correction) then relaxed it for up to 12 steps, towards 0.12 eV/Å. Atoms tagged 0 stayed where the potentials put them, and those tagged 2 moved as one body. The undoped stacks' and crystalline oxides' values were calculated beforehand in our DFT code, with the same PAW files. A threshold shift is the vacuum step of a blank, which is the same stack with a layer of HfO₂, less this stack's. The learned potential is poor for open 4f shells, so it melted Y in place of Dy, and only the DFT relaxation tells the two apart. There Dy is trivalent, with its 4f electrons held in the core, so their levels are left out of the gap.", "check_against_measurements": "This method missed its check: for six elements, differences between mean shifts were 0.32 V off, where 0.25 was allowed and predicting no change gives 0.44. That supports a large change's direction, and not its size. The other quantities are unchecked. Measured with Dy alone, in other stacks: about −0.25 V from a 1 nm cap, of which an unknown share reached the interface (Van Elshocht et al., Journal of Vacuum Science and Technology B 27, 209, 2009).", "limits": "There is no silicon channel, gate metal or fixed charge, and the layer was put at the interface by hand. The potentials have no explicit long-range electrostatics. PET-MAD's energies favour large dipoles more than r²SCAN's do, so it probably exaggerates differences between layers. The slab's free faces can set its gap. The melt's height is fixed by an assumed volume for each oxide, which the added thickness mostly repeats.", "note": "This is one small glass. Its step scatters from glass to glass by 0.6 to 1.2 V, depending on the layer, so only the mean of many is a prediction. A state's shares are as our DFT code divides it among the atoms, and another division would give other shares.", "caution": "Some of these results are doubtful; see the notes after them.", "zero_of_the_shifts": "The blank only adds HfO₂ to HfO₂, which should shift nothing, yet its vacuum step lies 0.26 ± 0.05 V from that of the stack with no layer, for an unknown cause. So the zero of these shifts is unsure by about that much, and those from the blank were mostly more negative than the measured ones.", "threshold_shift_of_all_cells_V": {"mean": -0.302, "standard_error": 0.072, "cells": 127, "mean_from_the_stack_with_no_layer": -0.039}, "r2SCAN": {"vacuum_step_hafnia_less_silica_eV": -2.735, "slab_gap_eV": 3.203, "highest_filled_state_shares": {"O": 0.95, "Si": 0.04, "Hf": 0.0, "Dy": 0.01, "Ta": 0.0}, "lowest_empty_state_shares": {"O": 0.4, "Si": 0.0, "Hf": 0.43, "Dy": 0.0, "Ta": 0.18}, "threshold_shift_V": 1.769, "largest_force_left_eV_per_angstrom": 0.084, "dopants": {"Dy": {"effective_coordination_number": 5.35, "oxygen_bond_angstrom": 2.272, "share_of_its_oxygens_on_Si": 0.42, "share_of_its_oxygens_on_Hf": 0.65}, "Ta": {"effective_coordination_number": 5.02, "oxygen_bond_angstrom": 1.945, "share_of_its_oxygens_on_Si": 0.0, "share_of_its_oxygens_on_Hf": 0.83}}, "Si_O_Si_bridges": 40, "oxygens_on_one_Si": 16, "O_O_bonds": 0}, "HSE06_on_that_structure": {"vacuum_step_hafnia_less_silica_eV": -2.951, "slab_gap_eV": 4.19}, "structure_from_the_learned_potentials": {"cell_angstrom": [10.5, 10.5, 29.0], "elements": "O Si Si Si O O O Si O O O O O O O Si O O Si Si O O Si O O Si O O Si O Si O Si O Si O O O Si O O O O O Si Si O O O Si O O O O Si O O Si O O O O O Si O Si O Si Si Si O O O O Hf O O O Hf Hf O Hf O Hf Hf O O Hf O O O O Hf O O O O Hf Hf O O O Hf O O Hf O O O O Hf O Hf Hf O O Hf Hf Hf O O O O O O O O O Hf O O Hf Hf Hf Hf O O O O Hf O O O O Dy Dy O O O Dy O O O Ta Ta O O Dy O O Dy O O O Dy O", "tags": "0001010110010101001110110111000101111000000100001001010101111010110001011212121111122222121211121222222211212221121212112122121111212212112221111111111111111111111111", "positions_angstrom": [[7.743, 0.365, 5.459], [9.655, 6.299, 8.078], [7.18, 1.645, 6.334], [9.705, 7.39, 10.883], [1.966, 5.513, 5.661], [2.664, 4.182, 9.447], [10.245, 7.582, 7.293], [1.826, 8.971, 10.116], [2.183, 2.413, 10.989], [6.762, 8.245, 5.265], [7.498, 1.3, 7.912], [1.542, 10.432, 10.841], [8.402, 5.485, 7.427], [6.324, 9.181, 12.432], [0.429, 5.288, 7.999], [6.167, 10.056, 13.771], [3.124, 0.401, 6.686], [3.268, 7.054, 7.423], [3.724, 0.73, 14.569], [2.988, 3.865, 10.991], [5.046, 6.773, 15.782], [9.973, 4.476, 5.708], [5.753, 6.488, 10.752], [4.734, 6.567, 12.079], [5.882, 6.712, 7.252], [6.604, 6.16, 15.665], [6.384, 7.887, 10.26], [7.234, 10.258, 10.043], [1.796, 0.036, 7.555], [5.55, 1.588, 6.135], [4.544, 6.226, 8.01], [0.455, 8.176, 10.222], [3.195, 3.532, 8.102], [9.15, 6.61, 9.571], [10.13, 2.585, 12.564], [8.628, 3.25, 12.848], [6.55, 4.641, 16.429], [1.057, 1.199, 8.45], [6.973, 10.341, 8.461], [4.412, 6.795, 5.125], [4.245, 4.676, 7.628], [9.366, 8.758, 5.273], [4.045, 2.17, 8.211], [6.838, 5.416, 11.153], [7.913, 9.271, 5.854], [8.308, 4.665, 6.03], [7.144, 5.593, 5.226], [2.264, 9.379, 8.601], [10.289, 1.944, 11.059], [2.872, 6.86, 5.846], [5.365, 10.351, 8.103], [4.666, 6.229, 9.588], [7.734, 9.245, 7.502], [2.893, 8.023, 10.878], [6.051, 6.814, 5.64], [10.008, 6.481, 12.156], [7.751, 3.126, 6.004], [7.182, 9.002, 11.08], [5.816, 9.34, 15.19], [2.54, 7.281, 13.388], [2.618, 7.537, 16.519], [1.903, 3.441, 7.09], [3.184, 9.737, 15.059], [0.908, 4.65, 6.567], [4.453, 3.569, 11.502], [3.091, 6.794, 11.957], [0.64, 10.018, 6.584], [0.274, 8.526, 6.093], [4.538, 0.976, 7.253], [1.155, 1.413, 10.224], [1.712, 7.989, 5.455], [8.69, 8.564, 11.404], [0.682, 2.519, 18.006], [2.185, 5.845, 22.054], [10.035, 2.485, 19.698], [10.158, 2.35, 21.847], [6.139, 7.718, 20.276], [2.186, 9.346, 22.056], [4.886, 2.529, 19.665], [4.981, 3.306, 15.877], [3.515, 9.848, 18.117], [10.253, 5.941, 19.654], [0.867, 4.082, 20.211], [3.651, 9.344, 23.454], [6.316, 0.602, 22.352], [7.431, 2.353, 22.054], [4.903, 5.851, 21.87], [6.316, 7.6, 22.352], [1.111, 0.719, 16.226], [4.946, 0.598, 23.826], [0.856, 9.179, 18.102], [7.762, 4.102, 23.871], [10.101, 9.036, 19.688], [3.061, 2.016, 18.98], [7.867, 1.617, 16.484], [7.428, 9.351, 22.057], [9.693, 7.171, 17.967], [3.651, 2.344, 23.454], [8.908, 2.35, 23.435], [10.2, 7.6, 23.801], [7.76, 0.603, 23.87], [10.157, 5.849, 21.847], [3.65, 5.845, 23.452], [4.903, 9.35, 21.871], [1.222, 5.728, 18.174], [7.979, 3.467, 17.413], [2.503, 7.594, 23.87], [8.305, 1.958, 18.988], [2.503, 4.095, 23.87], [4.947, 7.596, 23.827], [1.071, 0.595, 22.335], [2.802, 3.869, 16.464], [1.775, 0.485, 18.072], [1.071, 4.095, 22.332], [5.654, 0.578, 19.966], [2.503, 0.594, 23.875], [8.155, 2.016, 14.545], [8.908, 5.849, 23.434], [2.119, 3.976, 18.382], [6.324, 5.99, 18.521], [10.202, 4.096, 23.803], [5.843, 8.897, 17.992], [10.199, 0.6, 23.802], [4.947, 4.098, 23.828], [3.845, 4.481, 19.264], [4.904, 2.352, 21.871], [6.039, 4.117, 20.33], [8.397, 9.529, 18.692], [4.664, 9.098, 19.69], [8.787, 7.359, 20.127], [2.186, 2.344, 22.056], [7.594, 7.618, 18.45], [1.071, 7.596, 22.332], [8.907, 9.349, 23.434], [4.367, 8.67, 16.397], [7.43, 5.85, 22.055], [7.239, 5.799, 14.218], [9.245, 3.577, 15.747], [7.761, 7.599, 23.869], [6.316, 4.1, 22.353], [10.156, 9.35, 21.847], [0.645, 5.914, 15.47], [0.525, 0.578, 19.934], [5.877, 2.638, 17.91], [1.0, 2.763, 15.379], [5.966, 4.313, 12.768], [4.898, 0.552, 13.473], [7.591, 7.111, 16.494], [4.312, 1.432, 15.911], [6.942, 0.463, 18.01], [9.126, 4.346, 18.861], [0.058, 8.558, 15.469], [6.354, 2.811, 14.459], [5.055, 5.899, 19.816], [0.684, 7.384, 16.728], [10.146, 1.389, 13.766], [2.387, 1.45, 14.035], [1.035, 10.078, 14.315], [3.785, 7.29, 19.502], [0.56, 3.712, 13.31], [9.508, 5.379, 13.845], [4.38, 4.445, 14.405], [2.468, 5.289, 11.689], [0.889, 7.568, 20.279], [2.935, 5.924, 14.976], [7.595, 0.267, 13.931]]}, "structure_after_r2SCAN": {"cell_angstrom": [10.5, 10.5, 29.0], "elements": "O Si Si Si O O O Si O O O O O O O Si O O Si Si O O Si O O Si O O Si O Si O Si O Si O O O Si O O O O O Si Si O O O Si O O O O Si O O Si O O O O O Si O Si O Si Si Si O O O O Hf O O O Hf Hf O Hf O Hf Hf O O Hf O O O O Hf O O O O Hf Hf O O O Hf O O Hf O O O O Hf O Hf Hf O O Hf Hf Hf O O O O O O O O O Hf O O Hf Hf Hf Hf O O O O Hf O O O O Dy Dy O O O Dy O O O Ta Ta O O Dy O O Dy O O O Dy O", "tags": "0001010110010101001110110111000101111000000100001001010101111010110001011212121111122222121211121222222211212221121212112122121111212212112221111111111111111111111111", "positions_angstrom": [[7.743, 0.365, 5.459], [9.655, 6.299, 8.078], [7.18, 1.645, 6.334], [9.773, 7.342, 10.888], [1.966, 5.513, 5.661], [2.632, 4.197, 9.437], [10.245, 7.582, 7.293], [1.903, 8.945, 10.11], [2.148, 2.394, 10.957], [6.762, 8.245, 5.265], [7.498, 1.3, 7.912], [1.576, 10.394, 10.844], [8.402, 5.485, 7.427], [6.332, 8.902, 12.31], [0.429, 5.288, 7.999], [6.208, 9.845, 13.598], [3.124, 0.401, 6.686], [3.268, 7.054, 7.423], [3.757, 0.515, 14.349], [3.006, 3.817, 10.95], [5.063, 6.547, 15.483], [9.973, 4.476, 5.708], [5.858, 6.384, 10.664], [4.872, 6.524, 12.011], [5.882, 6.712, 7.252], [6.596, 5.904, 15.393], [6.589, 7.718, 10.121], [7.235, 10.199, 10.04], [1.796, 0.036, 7.555], [5.55, 1.588, 6.135], [4.544, 6.226, 8.01], [0.59, 8.076, 10.318], [3.195, 3.532, 8.102], [9.193, 6.609, 9.574], [10.119, 2.443, 12.378], [8.611, 3.081, 12.668], [6.534, 4.402, 16.17], [1.057, 1.199, 8.45], [6.973, 10.341, 8.461], [4.412, 6.795, 5.125], [4.245, 4.676, 7.628], [9.366, 8.758, 5.273], [4.045, 2.17, 8.211], [6.877, 5.222, 10.961], [7.913, 9.271, 5.854], [8.308, 4.665, 6.03], [7.144, 5.593, 5.226], [2.264, 9.379, 8.601], [10.252, 1.841, 10.875], [2.872, 6.86, 5.846], [5.365, 10.351, 8.103], [4.667, 6.22, 9.585], [7.734, 9.245, 7.502], [3.061, 8.036, 10.778], [6.051, 6.814, 5.64], [10.023, 6.395, 12.138], [7.751, 3.126, 6.004], [7.258, 8.878, 10.988], [5.884, 9.198, 15.055], [2.639, 7.337, 13.244], [2.658, 7.247, 16.227], [1.903, 3.441, 7.09], [3.224, 9.52, 14.815], [0.908, 4.65, 6.567], [4.486, 3.435, 11.328], [3.25, 6.805, 11.846], [0.64, 10.018, 6.584], [0.274, 8.526, 6.093], [4.538, 0.976, 7.253], [1.175, 1.363, 10.167], [1.712, 7.989, 5.455], [8.788, 8.557, 11.368], [0.705, 2.25, 17.681], [2.199, 5.565, 21.734], [10.062, 2.205, 19.374], [10.172, 2.07, 21.527], [6.165, 7.434, 19.974], [2.2, 9.066, 21.736], [4.911, 2.241, 19.345], [4.972, 3.09, 15.62], [3.544, 9.582, 17.841], [10.278, 5.665, 19.333], [0.903, 3.803, 19.898], [3.665, 9.064, 23.134], [6.33, 0.321, 22.032], [7.445, 2.072, 21.734], [4.917, 5.57, 21.55], [6.33, 7.319, 22.032], [1.146, 0.434, 15.919], [4.96, 0.318, 23.506], [0.897, 8.918, 17.786], [7.776, 3.821, 23.551], [10.13, 8.756, 19.357], [3.083, 1.759, 18.672], [7.984, 1.346, 16.24], [7.442, 9.071, 21.737], [9.735, 6.94, 17.682], [3.665, 2.064, 23.134], [8.922, 2.069, 23.115], [10.214, 7.32, 23.481], [7.774, 0.322, 23.55], [10.17, 5.569, 21.527], [3.664, 5.564, 23.132], [4.917, 9.07, 21.551], [1.24, 5.462, 17.873], [7.976, 3.212, 17.157], [2.517, 7.314, 23.55], [8.322, 1.68, 18.715], [2.517, 3.814, 23.55], [4.96, 7.316, 23.507], [1.085, 0.315, 22.015], [2.793, 3.626, 16.15], [1.805, 0.229, 17.748], [1.085, 3.814, 22.012], [5.689, 0.303, 19.66], [2.517, 0.314, 23.555], [8.181, 1.771, 14.318], [8.922, 5.568, 23.114], [2.144, 3.72, 18.066], [6.402, 5.69, 18.244], [10.216, 3.816, 23.483], [5.864, 8.601, 17.712], [10.213, 0.319, 23.482], [4.96, 3.818, 23.508], [3.894, 4.213, 18.903], [4.918, 2.071, 21.551], [6.058, 3.83, 20.021], [8.419, 9.266, 18.391], [4.687, 8.82, 19.382], [8.811, 7.082, 19.822], [2.2, 2.063, 21.736], [7.623, 7.357, 18.15], [1.084, 7.316, 22.012], [8.921, 9.069, 23.114], [4.379, 8.41, 16.122], [7.444, 5.57, 21.735], [7.233, 5.535, 13.958], [9.232, 3.383, 15.517], [7.775, 7.319, 23.549], [6.33, 3.82, 22.033], [10.17, 9.069, 21.527], [0.677, 5.681, 15.194], [0.562, 0.304, 19.624], [5.921, 2.357, 17.611], [1.008, 2.496, 15.127], [6.086, 4.031, 12.541], [4.945, 0.334, 13.268], [7.63, 6.833, 16.203], [4.306, 1.209, 15.704], [6.962, 0.177, 17.674], [9.144, 4.072, 18.586], [0.133, 8.332, 15.165], [6.371, 2.52, 14.274], [5.094, 5.617, 19.497], [0.737, 7.162, 16.431], [10.18, 1.212, 13.539], [2.43, 1.235, 13.795], [1.123, 9.816, 13.96], [3.824, 7.01, 19.187], [0.552, 3.556, 13.128], [9.483, 5.17, 13.731], [4.447, 4.228, 14.137], [2.61, 5.254, 11.751], [0.916, 7.295, 19.969], [2.919, 5.678, 14.583], [7.655, 0.028, 13.681]]}, "notes_on_the_results": {"known_limit": "Where our DFT code holds a lanthanide's 4f shell in the core, it uses pslibrary's PAW files with an added f projector. That projector was set by agreement with VASP, so a repeat in VASP isn't wholly independent. "}, "run_times": ["melt and quench of 2 cells with the learned potential PET-MAD, 64 runs (166 atoms): 2,088 to 6,981 s each on 4 vCPUs (AMD EPYC, Intel Xeon).", "r²SCAN relaxation in our DFT code, 127 runs (166 atoms): 126 to 1,321 s each on 16 vCPUs (AMD EPYC, Intel Xeon).", "HSE06 single point in our DFT code, 4 runs (166 atoms): 553 to 970 s each on 16 vCPUs (AMD EPYC, Intel Xeon)."]}